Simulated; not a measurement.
{"formula": "BaPtGe2Si", "space_group": "I4mm", "property": "plasma frequency and Fermi velocity", "method": {"name": "r²SCAN", "program": "The DFT code and BoltzTraP2 26.3.1", "known_error": "In our tests on 28 metals, its plasma frequencies missed the measured ones by 13% in the median and were mostly too high, most of all in the magnets Fe and FeSn, at 1.7 and 2.6 times the measured."}, "notes": ["BoltzTraP2 interpolated the bands from 180 irreducible k-points. The sums over the Fermi surface are at 300 K, without spin–orbit coupling. The plasma frequency is Drude's, unscreened. All electrons are taken to have one mean free path λ, which isn't calculated. Correlations that make electrons heavier are left out."], "values": {"plasma_frequency_eV": 4.8, "rms_fermi_velocity_1e5_m_per_s": 7.57, "resistivity_times_mean_free_path_1e-16_ohm_m2": 17.0, "lowest_plasma_frequency_eV": 4.32, "highest_plasma_frequency_eV": 5.03, "resistivity_times_mean_free_path_along_best_axis_1e-16_ohm_m2": 16.0, "resistivity_times_mean_free_path_along_worst_axis_1e-16_ohm_m2": 19.2}, "structure": {"cell": {"a": 4.554, "c": 10.095}, "sites": [["Ba", "2a", 0, 0, 0], ["Pt", "2a", 0, 0, 0.3597], ["Ge", "4b", 0, 0.5, 0.2445], ["Si", "2a", 0, 0, 0.6015]], "relaxed_in": "r²SCAN", "starting_structure": "a calculated one from the Open Quantum Materials Database"}, "ground_state": {"method": "r²SCAN", "program": "dft", "energy_above_hull_meV_per_atom": 54, "magnetic_order": "none"}, "notes_on_the_results": {"notes": ["The plasma frequency is 5.03 eV in the ab plane and 4.32 along c, with a root mean square of 4.80. On their own k-mesh, these sums have 0.32 states per eV and atom at the Fermi level.", "The resistivity times λ is 16.0 × 10⁻¹⁶ Ω m² in the ab plane and 19.2 along c, with a harmonic mean of 17.0."]}, "run_times": {"this_property": ["r²SCAN single point with band energies, 3 runs (5 atoms, 400 k-points): from 14 s (bands at 84 k-points) to 26 s (bands at 320 k-points) on 4 vCPUs (AMD EPYC), summing to 60 s.", "BoltzTraP2, band interpolation and Boltzmann transport, 2 runs (5 atoms, 3 bands): 8 s (180 irreducible k-points) and 11 s (84 irreducible k-points) on 4 vCPUs (Intel Xeon).", "Together these used 5.3 vCPU-minutes."]}}